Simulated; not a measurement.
{"formula": "Hf2Ta3Si4", "space_group": "P2_1/c", "property": "relaxed structure and formation energy", "method": {"name": "r²SCAN", "program": "dft", "known_error": "On alloys and other crystals with few anions or none in our tests, it missed measured formation enthalpies by 0.05 eV per atom and volumes by 1.5% on average. Its competing phases and elements may have used any of our builds. Put on one zero, their energies agreed within 0.13 meV per atom in nine of ten, but about one magnetic run in fifty ended in another state."}, "notes": ["A learned potential took the relaxation's first steps, and DFT finished it. No distortion of lower symmetry was looked for, except any that an order of spins or orbitals brings, so the crystal may be unstable against one.", "The values with spin–orbit coupling rest on a further run, with no atom moved. All the others leave it out.", "The hull is built from a list of measured and predicted phases of these elements, in the same method. Most of those were relaxed by a learned potential and then loosely by DFT, which in a few left the potential's cell as it was.", "In our tests the cohesive energies of 22 transition metals missed by 0.4 eV per atom on average, and a compound carries its elements' errors in proportion.", "The states at the Fermi level are averaged over about 0.1 eV.", "A label such as Ta1 counts that element's sites, in the structure's order.", "The formation energy is relative to hcp Hf, bcc Ta and diamond Si.", "Our list of phases has no other structure of this formula, so none was compared."], "structure": {"cell": {"a": 6.822, "b": 6.818, "c": 6.663, "beta": 109.4}, "sites": [["Hf", "4e", 0.3127, 0.1701, 0.4401], ["Ta", "2a", 0, 0, 0], ["Ta", "4e", 0.2492, 0.6776, 0.2539], ["Si", "4e", 0.0115, 0.1263, 0.6298], ["Si", "4e", 0.4239, 0.5333, 0.6444]], "relaxed_in": "r²SCAN", "before_relaxation": {"source": "a calculated one from the Alexandria database", "space_group": "P2_1/c", "cell": {"a": 6.856, "b": 6.85, "c": 6.69, "beta": 109.4}, "sites": [["Hf", "4e", 0.3129, 0.1696, 0.4406], ["Ta", "2a", 0, 0, 0], ["Ta", "4e", 0.2495, 0.6771, 0.2543], ["Si", "4e", 0.0121, 0.127, 0.6303], ["Si", "4e", 0.4234, 0.5331, 0.6449]]}}, "values": {"formation_energy_eV_per_atom": -0.804, "energy_above_hull_meV_per_atom": 0, "cohesive_energy_eV_per_atom": 6.94, "band_gap_eV": 0.0, "states_at_fermi_level_per_eV_per_atom": 0.29, "unenhanced_sommerfeld_coefficient_mJ_per_K2_per_mol_of_atoms": 0.7, "density_g_per_cm3": 11.5, "volume_Å3_per_atom": 16.24, "magnetic_order": "none", "formation_energy_with_spin_orbit_eV_per_atom": -0.808, "band_gap_with_spin_orbit_eV": 0.0, "states_at_fermi_level_with_spin_orbit_per_eV_per_atom": 0.31, "dimensions_of_bonding": 3, "is_polar": false, "nearest_neighbours_Å": {"Si–Si": 2.41, "Ta–Si": 2.53, "Hf–Si": 2.72}, "neighbours": {"Hf": "7 Si at 2.72 to 2.92 Å, 8 Ta at 3.18 to 3.65 Å and 3 Hf (1 at 3.35 and 2 at 3.51 Å)", "Ta1": "6 Si (2 at 2.64, 2 at 2.68 and 2 at 2.74 Å), 4 Ta (2 at 2.95 and 2 at 2.98 Å) and 4 Hf (2 at 3.21 and 2 at 3.22 Å)", "Ta2": "6 Si at 2.53 to 2.66 Å, 4 Ta (1 at 2.95, 1 at 2.98 and 2 at 3.47 Å) and 6 Hf at 3.18 to 3.65 Å", "Si1": "1 Si at 2.41 Å, 5 Ta at 2.54 to 2.68 Å and 3 Hf (2 at 2.76 and 1 at 2.92 Å)", "Si2": "1 Si at 2.51 Å, 4 Ta at 2.53 to 2.74 Å and 4 Hf at 2.72 to 2.91 Å"}, "lowest_mixture_of_other_formulas": [{"formula": "Ta5Si3", "space_group": "I4/mcm", "share_of_atoms": 0.508, "formation_energy_eV_per_atom": -0.669, "structure_is_from": "the Materials Project"}, {"formula": "HfSi", "space_group": "Pnma", "share_of_atoms": 0.444, "formation_energy_eV_per_atom": -0.857, "structure_is_from": "the Materials Project"}, {"formula": "TaSi2", "space_group": "P6_422", "share_of_atoms": 0.048, "formation_energy_eV_per_atom": -0.46, "structure_is_from": "the Materials Project"}], "energy_above_that_mixture_meV_per_atom": -62}, "notes_on_the_results": {"notes": ["The relaxed crystal is itself among the listed phases, one from Alexandria.", "No lower state came from starting with parallel spins.", "Its electrons could fill whole bands, but these overlap the next by at least 1.00 eV."]}, "run_times": {"relaxation_and_ground_state": ["The learned potential PET-MAD, first guess at the structure, which DFT may not use (18 atoms): 28 s on 4 vCPUs (Intel Xeon).", "r²SCAN single point (18 atoms, 36 k-points, spin-polarised): 28 s on 4 vCPUs (AMD EPYC).", "r²SCAN single point, 4 runs (18 atoms): from 9 s (120 k-points, light settings) to 24 s (336 k-points) on 16 vCPUs (AMD EPYC), summing to 63 s.", "r²SCAN relaxation (18 atoms, 150 k-points, 5 steps): 18 s on 16 vCPUs (AMD EPYC).", "r²SCAN single point with band energies (18 atoms, 150 k-points, bands at 240 k-points): 24 s on 16 vCPUs (AMD EPYC).", "r²SCAN single point with density of states (18 atoms, 72 k-points, 576-point k-mesh for the density of states): 15 s on 16 vCPUs (AMD EPYC).", "r²SCAN+SOC single point with density of states (18 atoms, 72 k-points, 576-point k-mesh for the density of states): 90 s on 16 vCPUs (AMD EPYC).", "Together these used 60 vCPU-minutes."]}}